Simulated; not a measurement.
{"formula": "Ti5Ru", "space_group": "P6_3/mmc", "property": "magnetic ground state among collinear orders", "method": {"name": "r²SCAN", "program": "dft", "known_error": "On metals with no moment on V to Ni or in an f shell in our tests, it told rightly whether a magnet has a net moment or is an antiferromagnet in 4 of 7, gave moments to 7 of 18 that have no magnetic order, and made weak magnets' moments several times too large. Its competing phases and elements may have used any of our builds. Put on one zero, their energies agreed within 0.13 meV per atom in nine of ten, but about one magnetic run in fifty ended in another state."}, "notes": ["The moments are spins alone, and a site's is that within a sphere whose radius is about 0.4 of its atom's shortest bond.", "A label such as Ti1 counts that element's sites, in the structure's order."], "caution": "Some of these results are doubtful; see the notes after them.", "structure": {"cell": {"a": 5.471, "c": 7.756}, "sites": [["Ti", "4f", "1/3", "2/3", 0.069], ["Ti", "6h", 0.8291, 0.6582, 0.25], ["Ru", "2a", 0, 0, 0]], "relaxed_in": "r²SCAN", "starting_structure": "a calculated one from the Open Quantum Materials Database"}, "values": {"magnetic_order": "ferromagnetic", "kind_of_order_is_decided_in_this_method": true, "net_moment_μB_per_formula_unit": 1.54, "magnetisation_T": 0.18, "site_moments_μB": {"Ti1": 0.34, "Ti2": 0.12, "Ru": -0.11}, "spin_polarisation_at_fermi_level_percent": -17, "list_of_orders": [{"order": "parallel spins", "energy_meV_per_magnetic_atom": 0}, {"order": "no moments", "energy_meV_per_magnetic_atom": 19.6}]}, "ground_state": {"method": "r²SCAN", "program": "dft", "energy_above_hull_meV_per_atom": 119}, "notes_on_the_results": {"notes": ["By their coarse meshes of k-points, the list's energies can be several meV off.", "The polarisation is averaged over about 0.1 eV, and is negative since it favours the minority spin.", "Another structure of this formula, one from Alexandria in space group P4/mmm, lies 62 meV per atom below the crystal.", "DFT often gives a metal weak moments that the real one lacks, so this one's may not be real.", "This is the lowest state found from nine collinear starts. The list's distances and energies, per magnetic atom, are from rougher runs with fewer k-points, on the structure relaxed from parallel spins. With the two compared states relaxed and with the full k-points, the best other state lies 19.2 meV per magnetic atom higher. The atoms that count as magnetic here are 2/5 of the Ti."]}}